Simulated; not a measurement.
{"formula": "Ba2TiGe2O8", "space_group": "P4bm", "property": "relaxed structure and ground state", "method": {"name": "revPBE", "program": "dft", "in_general": "The crystal is relaxed with density functional theory in a plane-wave PAW code, using revPBE, a GGA functional, with spin. DFT starts from a learned potential's guess (PET-MAD or PET-OMat) where that lies near the starting structure, and from the starting structure too where the guess goes far. A few collinear magnetic orders are tried wherever a moment survives, and the relaxation keeps the starting symmetry unless such an order lowers it. All this is at 0 K, for perfectly ordered crystals, without zero-point energy, spin–orbit coupling, a Hubbard U or long-range dispersion forces."}, "structure": {"cell": {"a": 8.904, "c": 5.552}, "sites": [["Ba", "4c", 0.1726, 0.6726, 0], ["Ti", "2a", 0, 0, 0.433], ["Ge", "4c", 0.3674, 0.8674, 0.4717], ["O", "2a", 0, 0, 0.7373], ["O", "2b", 0.5, 0, 0.3359], ["O", "4c", 0.3704, 0.8704, 0.7848], ["O", "8d", 0.0816, 0.1984, 0.3212]], "relaxed_in": "revPBE", "starting_structure": "a measured one from the Crystallography Open Database", "before_relaxation": {"space_group": "Cmm2", "cell": {"a": 12.292, "b": 12.31, "c": 5.366}, "sites": [["Ba", "4d", 0.1723, 0, 0], ["Ba", "4e", 0, 0.3277, 0.0007], ["Ti", "4c", 0.25, 0.25, 0.5377], ["Ge", "4d", 0.3695, 0, 0.5037], ["Ge", "4e", 0, 0.1325, 0.5142], ["O", "2a", 0, 0, 0.6548], ["O", "2b", 0, 0.5, 0.6348], ["O", "4c", 0.25, 0.25, 0.2177], ["O", "4d", 0.3734, 0, 0.189], ["O", "4e", 0, 0.1246, 0.1925], ["O", "8f", 0.1143, 0.1914, 0.6548], ["O", "8f", 0.1922, 0.3924, 0.6368]]}}, "values": {"volume_Å3_per_atom": 16.93, "density_g_per_cm3": 4.5, "formation_energy_eV_per_atom": -2.337, "band_gap_eV": 3.8, "least_direct_gap_eV": 3.85, "magnetic_order": "none"}, "measured": ["Measured at an unlisted temperature, in space group Cmm2: a = 12.292 Å, b = 12.310 Å and c = 5.366 Å (Nippon Kagaku Kaishi, page 1557, 1981; COD 1535735). The relaxed volume is 8.4% larger. The relaxed crystal is more symmetric than the measured one: its cell's shape differs by strains of up to 0.7%, and its atoms are displaced by up to 0.13 Å."], "notes_on_the_results": {"notes": ["Relaxed Ba₂TiGe₂O₈: space group P4bm, 26 atoms in the primitive cell, 16.93 Å³ per atom, 4.50 g/cm³", "The crystal began in space group Cmm2 with 26 atoms in the primitive cell, and ended within 0.03 Å of this higher symmetry.", "Neighbours: Ba has 10 O (8 at 2.76 to 3.10 and 2 at 3.60 Å) and 1 Ge at 3.59 Å [3 more O at 4.28 to 4.36 Å]. Ti has 5 O (1 at 1.69 and 4 at 2.01 Å) [TiO₅ square pyramid]. Ge has 4 O (1 at 1.74, 2 at 1.78 and 1 at 1.83 Å) [GeO₄ tetrahedron, angles 101 to 119°]. O1 has 1 Ti at 1.69 Å and 4 Ba at 3.60 Å. O2 has 2 Ge at 1.83 Å (131° apart) and 2 Ba at 2.86 Å. O3 has 1 Ge at 1.74 Å and 3 Ba (1 at 2.76 and 2 at 2.97 Å). O4 has 1 Ge at 1.78 Å, 1 Ti at 2.01 Å (Ge–O–Ti 134°) and 2 Ba at 2.83 and 3.10 Å. The shortest Ge–Ge distance is 3.34 Å and Ti–Ge 3.48 Å.", "DFT ends in this structure both from the starting structure and from a learned potential's guess.", "Formation energy: −2.337 eV per atom, from bcc Ba (space group Im-3m), hcp Ti (space group P6_3/mmc), Ge (space group Fd-3m) and O₂ molecules.", "Magnetism: no moments survive from a start with parallel spins.", "Band gap (revPBE): 3.80 eV, indirect, from a point near k = (0.25, 0.25, 0) to Γ. At their nearest, the two edges' k-points lie 0.25 Å⁻¹ apart. The least direct gap is 3.85 eV, at Γ. Here k is in the reciprocal axes of the conventional cell."]}, "run_times": {"this_calculation": ["revPBE single point, 2 runs (26 atoms, 24 k-points, spin-polarised): 36 to 39 s each on 4 vCPUs (Intel Xeon).", "revPBE relaxation, 2 runs (26 atoms): 40 s (16 k-points, 6 steps) and 55 s (24 k-points, 9 steps) on 4 vCPUs (Intel Xeon).", "revPBE relaxation (26 atoms, 90 k-points, 2 steps): 20 s on 16 vCPUs (Intel Xeon).", "revPBE single point with band energies, 2 runs (26 atoms, 24 k-points): 16 s (bands at 34 k-points) and 21 s (bands at 47 k-points) on 16 vCPUs (Intel Xeon).", "Together these used 27 vCPU-minutes."]}}